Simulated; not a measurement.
{"formula": "PtSeS", "space_group": "P3m1", "property": "band gap", "method": {"name": "HSE06, without phonons or spin–orbit coupling, but for the values that name the coupling", "program": "dft", "known_error": "In our tests on nine compounds of Pd, Pt or Ir without moments, none an oxide, fluoride or chloride, HSE06 missed the measured gap by 0.3 eV on average, either way."}, "notes": ["HSE06's band edges were sought on its k-mesh, at points where the ground state's bands lie at or near their edges, and where its own levels pointed to a narrower gap. So a place that symmetry doesn't fix is usually taken from those bands, and is only rough.", "The change that spin–orbit coupling makes to the gap is from HSE06 made self-consistent with it.", "Coordinates of k are in the reciprocal axes of the conventional cell."], "structure": {"cell": {"a": 3.641, "c": 5.179}, "sites": [["Pt", "1a", 0, 0, 0], ["Se", "1b", "1/3", "2/3", 0.256], ["S", "1c", "2/3", "1/3", 0.7678]], "relaxed_in": "r²SCAN+rVV10", "starting_structure": "a calculated one from the Materials Project"}, "values": {"band_gap_eV": 0.55, "gap_type": "indirect", "valence_top_at": "Γ", "conduction_bottom_at": "near k = (0.01, 0.28, 0.3)", "least_direct_gap_eV": 1.17, "least_direct_gap_at": "near k = (0, 0.26, 0.28)", "band_gap_with_spin_orbit_eV": 0.59, "least_direct_gap_with_spin_orbit_eV": 1.2}, "ground_state": {"method": "r²SCAN+rVV10", "program": "dft", "energy_above_hull_meV_per_atom": 11, "band_gap_eV": 0.24, "band_gap_with_spin_orbit_eV": 0.25, "magnetic_order": "none"}, "run_times": {"this_property": ["HSE06 single point with band energies, 2 runs (3 atoms): 6 s (72 k-points, bands at 2 k-points) and 14 s (288 k-points, bands at 3 k-points) on 16 vCPUs.", "HSE06 single point (3 atoms, 288 k-points): 14 s on 16 vCPUs (Intel Xeon).", "HSE06+SOC single point with band energies (3 atoms, 72 k-points, bands at 2 k-points): 23 s on 16 vCPUs (AMD EPYC).", "Together these used 15 vCPU-minutes."]}}